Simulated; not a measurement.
{"series": "Core levels after a step on TiN(111), with a full layer of NH in the places of the next N: ZrL₄ binds at N–H and loses L as HL", "what_changes": "the ligand L", "about": "These values are gathered from the members' own records, and the series may have further members that aren't given here. A pair of members is compared in the methods that have both. The methods disagree on it if two put it in opposite orders, each by more than any stated margin, and it's otherwise too close to tell if one is within that margin. Signs are counted likewise. A percentage is null where the mean size is within the margin. Agreement between methods doesn't show that they're right.", "quantities": [{"quantity": "Zr 3d5/2 binding energy from the Fermi level, in eV", "methods_and_checks": ["Plane-wave PAW DFT in VASP 6.6.1, as the difference of total energies with and without a core hole, corrected on a surface for the hole's periodic images. Each functional takes the same structure, which r²SCAN+rVV10 in our DFT code relaxed, mostly from a learned potential's proposal. Each element's binding energies are tied to one measured line, so the functionals' agreement on their size shows little, and it's their changes between members that test them. The runs have a frozen core, and on our test molecules r²SCAN's 2p shifts of Al, Si, P and S were on average 6 to 7% larger than all-electron PySCF's, by up to 0.6 eV, and some metals' were off by as large a share or more. A small shift whose initial- and final-state parts nearly cancel can be off by a larger one. A member with unlike atoms of an element gives the sort that its note names. Unless the quantity names an element, that atom can be of another element from one member to the next, as the one that binds comes first. Outside metals each face has its own zero, its vacuum level, so a change of binding energy between faces includes that of their potentials, and spectra wouldn't show it as it stands. Members can differ in their site and coverage, and their own records have the known errors."], "members": [{"member": "Cl", "note": "3d5/2 of Zr in Cl3Zr, bonded to 3 Cl, and to 3 N of the surface; its sort is unchecked against measurements", "r²SCAN": 181.15, "RPBE": 180.9, "PBEsol": 180.79}, {"member": "NMe₂", "note": "3d5/2 of Zr in C6H18N3Zr, bonded to 3 N, and to 3 N of the surface; its sort is unchecked against measurements", "r²SCAN": 180.68, "RPBE": 180.47, "PBEsol": 180.33}], "agreement": {"margin": 0.1, "all methods": {"on_each_member's_sign": {"agree": 2, "disagree": 0}, "on_each_pair's_order": {"agree": 1, "disagree": 0}}, "RPBE against r²SCAN": {"on_each_member's_sign": {"agree": 2, "disagree": 0}, "on_each_pair's_order": {"agree": 1, "disagree": 0}, "mean_difference": -0.23, "mean_absolute_difference_as_percent_of_the_mean_size": 0.1, "mean_absolute_difference_in_changes_between_members_as_percent_of_their_mean_size": 8.5}, "PBEsol against r²SCAN": {"on_each_member's_sign": {"agree": 2, "disagree": 0}, "on_each_pair's_order": {"agree": 1, "disagree": 0}, "mean_difference": -0.355, "mean_absolute_difference_as_percent_of_the_mean_size": 0.2, "mean_absolute_difference_in_changes_between_members_as_percent_of_their_mean_size": 2.1}}}, {"quantity": "shift from the substrate's own line, of a surface atom that the species has changed, in eV", "methods_and_checks": ["Plane-wave PAW DFT in VASP 6.6.1, as the difference of total energies with and without a core hole, corrected on a surface for the hole's periodic images. Each functional takes the same structure, which r²SCAN+rVV10 in our DFT code relaxed, mostly from a learned potential's proposal. Each element's binding energies are tied to one measured line, so the functionals' agreement on their size shows little, and it's their changes between members that test them. The runs have a frozen core, and on our test molecules r²SCAN's 2p shifts of Al, Si, P and S were on average 6 to 7% larger than all-electron PySCF's, by up to 0.6 eV, and some metals' were off by as large a share or more. A small shift whose initial- and final-state parts nearly cancel can be off by a larger one. A member with unlike atoms of an element gives the sort that its note names. Unless the quantity names an element, that atom can be of another element from one member to the next, as the one that binds comes first. Outside metals each face has its own zero, its vacuum level, so a change of binding energy between faces includes that of their potentials, and spectra wouldn't show it as it stands. Members can differ in their site and coverage, and their own records have the known errors."], "members": [{"member": "Cl", "note": "1s of surface N bonded to 3 Ti, and to Zr of the species; its sort is unchecked against measurements", "r²SCAN": -1.21, "RPBE": -1.21, "PBEsol": -1.21}, {"member": "NMe₂", "note": "1s of surface N bonded to 3 Ti, and to Zr of the species; its sort is unchecked against measurements", "r²SCAN": -1.34, "RPBE": -1.33, "PBEsol": -1.33}], "agreement": {"margin": 0.1, "all methods": {"on_each_member's_sign": {"agree": 2, "disagree": 0}, "on_each_pair's_order": {"agree": 1, "disagree": 0}}, "RPBE against r²SCAN": {"on_each_member's_sign": {"agree": 2, "disagree": 0}, "on_each_pair's_order": {"agree": 1, "disagree": 0}, "mean_difference": 0.005, "mean_absolute_difference_as_percent_of_the_mean_size": 0.4, "mean_absolute_difference_in_changes_between_members_as_percent_of_their_mean_size": 7.7}, "PBEsol against r²SCAN": {"on_each_member's_sign": {"agree": 2, "disagree": 0}, "on_each_pair's_order": {"agree": 1, "disagree": 0}, "mean_difference": 0.005, "mean_absolute_difference_as_percent_of_the_mean_size": 0.4, "mean_absolute_difference_in_changes_between_members_as_percent_of_their_mean_size": 7.7}}}]}